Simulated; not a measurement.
{"formula": "KCoRuCl6", "space_group": "C2", "property": "band gap", "method": {"name": "HSE06, without phonons or spin–orbit coupling", "program": "dft", "known_error": "In our tests on 44 magnetic insulators of 3d metals, HSE06 missed the measured gap, mostly an edge of absorption, by 0.7 eV on average, and was usually too wide."}, "notes": ["Whether the gap is direct is judged in the zone of the magnetic cell, which is twice as large as the crystal's primitive cell and folds its bands.", "An atomic sphere holds only a third to three quarters of a 4d or 5d ion's spin.", "The remaining notes are on the crystal's structure and ground state.", "The crystal's structure is within 0.1 Å of space group P312.", "r²SCAN+U+rVV10 can choose the wrong magnetic order, or give one to a crystal that really has none.", "With a U, an order of the d orbitals can distort a crystal far more than it really does."], "caution": "The crystal's structure or ground state is in some doubt; see the notes after the results.", "structure": {"cell": {"a": 6.223, "b": 10.75, "c": 6.866, "beta": 90.53}, "sites": [["K", "2a", 0, 0, 0], ["Co", "2b", 0, 0.6691, 0.5], ["Ru", "2b", 0, 0.3331, 0.5], ["Cl", "4c", 0.1285, 0.4974, 0.7019], ["Cl", "4c", 0.1745, 0.1875, 0.6998], ["Cl", "4c", 0.1877, 0.8215, 0.6981]], "relaxed_in": "r²SCAN+U+rVV10 (U = 2.3 eV on Co)", "starting_structure": "a calculated one from the Alexandria database"}, "values": {"band_gap_eV": 2.1, "gap_type": "direct", "least_direct_gap_eV": 2.1, "sizes_of_the_largest_moments_within_atomic_spheres_μB": {"Co": 2.68, "Ru": 0.75}}, "ground_state": {"method": "r²SCAN+U+rVV10", "program": "dft", "energy_above_hull_meV_per_atom": 34, "band_gap_eV": 0.63, "magnetic_order": "antiferromagnetic", "kind_of_order_is_decided_in_this_method": false}, "notes_on_the_results": {"notes": ["The remaining notes are on the crystal's structure and ground state.", "The crystal's relaxation began in space group P312 with 9 atoms in the primitive cell, and didn't keep that symmetry.", "The magnetic order is undecided, since the lowest states are too close to rank with confidence.", "The gap depends on the order: in r²SCAN+U+rVV10 and on the same k-points, another state, with a net moment of 2.0 μB per formula unit, has a gap that is 0.12 eV narrower.", "The ground state leaves out spin–orbit coupling, which is strong on Ru, and can change or remove the moments, and with them the order and any gap."]}, "run_times": {"this_property": ["HSE06 single point with band energies (18 atoms, 24 k-points, bands at 4 k-points, spin-polarised): 3.6 min on 16 vCPUs (Intel Xeon)."]}}